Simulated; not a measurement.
{"formula": "ZrCoRuSi2", "space_group": "I-4m2", "property": "Bader charges", "method": {"name": "r²SCAN, with Bader's analysis of the density", "program": "our DFT code", "known_error": "In our tests on over 100 crystals, our DFT code's and VASP's mean charges of an element differed by 0.01 e in the median, and by about 0.3 e at most, in perchlorates, where our DFT code's match a calculation with all the electrons."}, "notes": ["A Bader charge is not an oxidation state: in a salt it's usually smaller, and in an alloy it also counts how the atoms share the space.", "Our own script averages the atoms' charges, and gives any maximum of the density on a bond between two like atoms of a non-metal or metalloid to those atoms.", "Electrons between the atoms, as in an electride, count as an atom's unless the density has a maximum there.", "The remaining notes are on the crystal's structure and ground state.", "r²SCAN puts the magnetic metals Cr, Fe and Co too low in energy beside many of their compounds, so one that has been made can seem unstable, most of all where that element is among its competing phases."], "values": {"mean_charges_e": {"Zr": 1.75, "Co": -0.5, "Ru": -1.58, "Si": 0.16}, "mean_basin_volumes_Å3": {"Zr": 13.9, "Co": 12.9, "Ru": 19.0, "Si": 13.2}}, "structure": {"cell": {"a": 3.885, "c": 9.571}, "sites": [["Zr", "2a", 0, 0, 0], ["Co", "2c", 0, 0.5, 0.25], ["Ru", "2d", 0, 0.5, 0.75], ["Si", "4e", 0, 0, 0.3768]], "relaxed_in": "r²SCAN", "starting_structure": "a calculated one from the Alexandria database"}, "ground_state": {"method": "r²SCAN", "program": "our DFT code", "energy_above_hull_meV_per_atom": 32, "magnetic_order": "none"}, "run_times": {"this_property": ["Our DFT code, r²SCAN single point with Bader charges (5 atoms, 1,200 k-points): 38 s on 4 vCPUs (AMD EPYC)."]}}